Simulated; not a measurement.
{"material": "amorphous Sb₁₇As₁₃Te₇₀", "nominal_atomic_percent": {"As": 13.0, "Sb": 17.0, "Te": 70.0}, "how_its_cells_were_made": "A learned potential (a NEP) cooled 6 melts of about 100 atoms (starting temperature 1200 K) at 0.7 to 2.1 K/ps, under 0.3 GPa, and another, PET-MAD, annealed them. VASP, in r²SCAN+rVV10 without spin, then relaxed each glass's atoms and volume at 0 K. The melts were cooled under a load, which was chosen to bring six trial glasses near their measured densities. So fast a quench leaves more disorder than a real glass has, and the composition may really crystallise or unmix.", "remarks": ["Some of these results are doubtful; see the notes after them."], "cells": 5, "density": {"method": "The volume that VASP's r²SCAN+rVV10 gave after the learned potential's quench.", "known_error": "It was about 4% under the measured density in 32 chalcogenide glasses and films.", "g_per_cm3": 5.74}, "thermal_conductivity": {"method": "Calculated by the harmonic theory of Allen and Feldman, in r²SCAN+rVV10 without spin, by our plane-wave PAW DFT code. That relaxed each cell's atoms again at its volume, to 0.003 eV/Å, and found its force constants by perturbation theory, at 300 eV and Γ. They were interpolated to 4×4×4 wavevectors, with the long-ranged forces of the Born charges. Those forces are left out in cells 1, 2 and 5, where the filled and empty levels at that k-point, which may be a defect's, lie within 0.5 eV, and the levels there are smeared by 0.05 eV. A mode's diffusivity sums its couplings to the others by the heat flux, and we gave that sum's delta function a Gaussian's standard deviation of 0.26 to 0.27 meV, which is four spacings of the lower half of the modes. The modes have Bose–Einstein statistics, and the structure is frozen at every temperature. Anharmonicity, the long free paths of sound waves, any electrons' heat and a film's interfaces are left out.", "known_error": "It usually reads low, and it failed its check on changes. For about 35 chalcogenide glasses and films at room temperature, it gave a median of about 0.75 of the measured value, and 0.6 to 1.15 for eight in ten. Most bulk selenides read about 0.7, as did Ge₂Sb₂Te₅, the best-measured film, while one laboratory's films and two Te-rich glasses mostly read high. It followed the changes among bulk Ge–Ga–Se glasses, but among like tellurides it did worse than assuming none. Other temperatures are unchecked, and many such glasses soften or crystallise below 600 K.", "numerical_tests": "In tests on about ten chalcogenide cells, another k-point moved the value at 300 K by up to 4%, and the recommended 500 eV by about 1% at most. Leaving out the Born charges' forces lowered it by 2 to 6%. VASP's force constants, with our own sum, gave 7% more in one cell. Twice the atoms moved GeSe₂'s by −1 ± 3%.", "cautions": ["Some of these results are doubtful; see the notes after them."], "at_300_k_w_per_m_k": 0.143, "its_standard_error_over_the_cells": 0.003, "by_cell_at_300_k_w_per_m_k": {"1": 0.145, "2": 0.155, "3": 0.142, "4": 0.137, "5": 0.136}, "thermal_diffusivity_at_300_k_mm2_per_s": 0.122, "by_temperature_w_per_m_k": {"100 K": 0.135, "150 K": 0.14, "200 K": 0.141, "250 K": 0.142, "300 K": 0.143, "400 K": 0.143, "500 K": 0.144, "600 K": 0.144}, "notes_on_the_results": {"cautions": ["In cell 5, some interpolated modes away from Γ are imaginary, and are left out."]}}, "minimum_thermal_conductivity": {"method": "Cahill and Pohl's formula, for comparison, with the speeds of sound from Voigt's averages of VASP's r²SCAN+rVV10 elastic constants. For those a learned potential proposed how the ions follow a strain.", "known_error": "It reads high. For about 35 chalcogenides, the value at 300 K was a median 1.3 times the measured one, and 1.1 to 2.1 for eight in ten. Such cells' Young's moduli average about 14% under the measured ones, so the speeds are probably a little low.", "longitudinal_and_transverse_speeds_km_per_s": [2.2, 1.15], "at_300_k_w_per_m_k": 0.23, "at_high_temperature_w_per_m_k": 0.24}, "thermodynamics": {"method": "Our harmonic sums over the same r²SCAN+rVV10 modes of our DFT code, at constant volume.", "known_error": "They weren't checked against measurements. They leave out anharmonicity, expansion, the glass transition and the configurational entropy.", "heat_capacity_j_per_g_k": {"100 K": 0.174, "150 K": 0.191, "200 K": 0.198, "250 K": 0.202, "300 K": 0.204, "400 K": 0.206, "500 K": 0.207, "600 K": 0.207}, "vibrational_entropy_at_300_k_j_per_k_and_mole_of_atoms": 50.1, "zero_point_energy_mev_per_atom": 17.5}, "vibrations": {"method": "Our sums over the same harmonic r²SCAN+rVV10 modes and Allen–Feldman diffusivities of our DFT code, with the cells pooled. A participation ratio is 1 where all atoms share a mode's energy equally.", "known_error": "They weren't checked against measurements. In four cells of various glasses, VASP's wavenumbers agreed within about 5 cm⁻¹ (root mean square). So small a cell describes the lowest band poorly, and overstates a localised mode's participation ratio.", "columns": ["per cent of the modes", "their mean diffusivity in mm²/s", "per cent of the conductivity at 300 K", "their mean participation ratio at Γ", "per cent of the infrared intensity at Γ, by the Born charges of cells 3 and 4"], "by_wavenumber_per_cm": {"0 to 20": [4.0, 0.431, 14.5, 0.41, 1.5], "20 to 40": [13.2, 0.255, 28.1, 0.5, 7.4], "40 to 60": [16.9, 0.177, 24.9, 0.48, 10.8], "60 to 80": [15.9, 0.127, 16.7, 0.43, 13.4], "80 to 100": [10.4, 0.073, 6.3, 0.3, 13.7], "100 to 120": [6.2, 0.041, 2.1, 0.15, 11.6], "120 to 140": [7.4, 0.046, 2.8, 0.18, 18.7], "140 to 160": [9.7, 0.038, 3.0, 0.18, 11.7], "160 to 180": [8.2, 0.019, 1.2, 0.12, 6.5], "180 to 200": [5.3, 0.009, 0.4, 0.06, 3.6], "200 to 220": [2.1, 0.004, 0.1, 0.04, 1.1], "220 to 240": [0.5, 0.0, 0.0, 0.02, 0.1], "240 to 260": [0.1, 0.0, 0.0, 0.02, 0.0]}}, "notes_on_the_results": {"remarks": ["1 of the 6 melts showed Bragg peaks at first, and ended amorphous only when cooled again, faster.", "1 of the 6 melts ended with crystallites or stacked layers, and is left out."]}, "run_times": ["r²SCAN+rVV10 relaxation, perturbation theory and Allen–Feldman sums in our DFT code, 3 runs (100 atoms): 3,133 to 4,932 s each on 16 vCPUs (AMD EPYC, Intel Xeon).", "r²SCAN+rVV10 relaxation, perturbation theory with a field and Allen–Feldman sums in our DFT code, 2 runs (100 atoms): 3,368 to 3,800 s each on 16 vCPUs (AMD EPYC)."]}